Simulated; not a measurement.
{"formula": "AgMgPdF6", "space_group": "C2/c", "property": "band gap", "method": {"name": "HSE06, without phonons or spin–orbit coupling", "program": "dft", "known_error": "In our one test on a magnet of a 4d or 5d metal HSE06's gap was about 2 eV wider than the measured one, and in 44 magnetic insulators of 3d metals it missed by 0.7 eV on average."}, "notes": ["The least direct gap is taken within one spin.", "Coordinates of k are in the reciprocal axes of the conventional cell.", "The remaining notes are on the crystal's structure and ground state.", "r²SCAN can choose the wrong magnetic order, or give one to a crystal that really has none."], "values": {"band_gap_eV": 1.58, "gap_type": "indirect", "valence_top_at": "Γ", "conduction_bottom_at": "zone-boundary point k = (0, 1, 0)", "least_direct_gap_eV": 1.65, "least_direct_gap_at": "Γ", "sizes_of_the_largest_moments_within_atomic_spheres_μB": {"Pd": 0.63, "F": 0.11}}, "structure": {"cell": {"a": 5.424, "b": 9.112, "c": 10.096, "beta": 90.45}, "sites": [["Ag", "4a", 0, 0, 0], ["Mg", "4e", 0, 0.3252, 0.25], ["Pd", "4e", 0, 0.6611, 0.25], ["F", "8f", 0.1401, 0.4962, 0.1466], ["F", "8f", 0.1574, 0.1801, 0.1366], ["F", "8f", 0.1765, 0.1842, 0.6479]], "relaxed_in": "r²SCAN", "starting_structure": "a calculated one from the Alexandria database"}, "ground_state": {"method": "r²SCAN", "program": "dft", "energy_above_hull_meV_per_atom": 66, "band_gap_eV": 0.29, "magnetic_order": "ferromagnetic", "kind_of_order_is_decided_in_this_method": null}, "notes_on_the_results": {"notes": ["Both edges belong to the majority spin.", "The remaining notes are on the crystal's structure and ground state.", "The crystal's relaxation began in space group P-31c with 18 atoms in the primitive cell, and didn't keep that symmetry.", "An antiferromagnet with a longer period may be lower."]}, "run_times": {"this_property": ["HSE06 single point with band energies, 2 runs (18 atoms, 30 k-points, spin-polarised): 51 s (bands at 6 k-points) and 77 s (bands at 5 k-points) on 16 vCPUs (Intel Xeon).", "PBEsol+U single point (18 atoms, 12 k-points, spin-polarised): 25 s on 4 vCPUs (Intel Xeon).", "PBEsol+U single point (18 atoms, 12 k-points, spin-polarised): 4 s on 16 vCPUs (Intel Xeon).", "PBEsol+U search for the lowest filling of the orbitals (18 atoms, 12 k-points, spin-polarised, light settings): 4.2 min on 4 vCPUs (Intel Xeon).", "HSE06 single point with band energies (18 atoms, 30 k-points, bands at 6 k-points, spin-polarised): 3.4 min on 16 vCPUs (Intel Xeon).", "Together these used 1.8 vCPU-hours."]}}